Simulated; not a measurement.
{"formula": "CdSe", "space_group": "P6_3mc", "property": "the optical frequencies, with the atoms that move in each", "method": {"name": "lattice dynamics at Γ, starting from the crystal as relaxed in B3LYP", "program": "our DFT code", "run_in": "B3LYP", "as_run": ["Our DFT code calculated the vibrations at Γ by perturbation theory in B3LYP, for the relaxed crystal."], "in_general": "The harmonic frequencies at the zone centre of the primitive cell are calculated in the ground state's own method and magnetic order, for a metal or an insulator. They leave out the longitudinal shift, anharmonicity and the rest of the zone, so they can't show that a crystal is stable. Against 15 or more crystals' measurements, r²SCAN's and HSE06's highest frequency was typically 2 or 3% off, more if soft. Our DFT code gives the force constants, or VASP the forces on displaced atoms, from which our own scripts take them. The scripts impose the crystal's symmetry and the acoustic sum rule, and find the modes."}, "notes": ["Our DFT code calculated the vibrations at Γ by perturbation theory in B3LYP, for the relaxed crystal."], "structure": {"cell": {"a": 4.415, "c": 7.21}, "sites": [["Cd", "2b", "1/3", "2/3", 0], ["Se", "2b", "1/3", "2/3", 0.3755]], "relaxed_in": "B3LYP", "starting_structure": "a measured one from the Crystallography Open Database"}, "values": {"lowest_optical_vibration_at_Γ_in_cm⁻¹": 39, "highest_vibration_at_Γ_without_the_longitudinal_shift_in_cm⁻¹": 174}, "notes_on_the_results": {"notes": ["Optical vibrations at Γ in cm⁻¹, each with the element that has the largest share of its kinetic energy: 39 (×2, 67% Cd), 121 (90% Cd), 150 (59% Se), 154 (×2, 59% Se), 155 (×2, 67% Se), 174 (90% Se). In a polar crystal these are the transverse frequencies.", "Each element's frequency in cm⁻¹, if one of its atoms moved in every primitive cell, all in step, with the other atoms held, as a root mean square over sites and directions: Cd 102 and Se 131. The root mean square of all the frequencies at Γ, with the three acoustic ones as zero, is 117 cm⁻¹."]}, "run_times": {"this_calculation": ["Our DFT code, B3LYP DFPT Γ-point phonons with their ground state (4 atoms, 245 k-points): 3.3 min on 32 vCPUs (Intel Xeon)."]}}